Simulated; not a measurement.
{"formula": "Mg14NbGa", "space_group": "Amm2", "property": "electric field gradients and quadrupole couplings", "method": {"name": "r²SCAN", "program": "dft", "known_error": "In our tests on 74 crystals, none a known magnet or with a U, 83 quadrupole couplings lay typically 10% from the measured ones, but small ones can be far off, and in four salts with nearly degenerate d orbitals Fe's Mössbauer splittings were mostly 1.6 to 3 times too large."}, "notes": ["The gradients are for atoms at rest. Vzz is the tensor's principal value of largest size. A coupling is the size of eQVzz/h, for the isotope's tabulated quadrupole moment Q (Stone, IAEA, INDC(NDS)-0833, 2021). A site's number counts its element's sites in the structure's order.", "The remaining notes are on the crystal's structure and ground state.", "r²SCAN can give a metal moments that are too large, or that the real one lacks, and can choose the wrong order."], "caution": "Some of these results are doubtful; see the notes after them.", "structure": {"cell": {"a": 10.138, "b": 6.161, "c": 10.933}, "sites": [["Mg", "2a", 0, 0, 0.0004], ["Mg", "2a", 0, 0, 0.5], ["Mg", "4c", 0.2546, 0, 0.1626], ["Mg", "4c", 0.2521, 0, 0.6617], ["Mg", "4d", 0, 0.2507, 0.7513], ["Mg", "4e", 0.5, 0.2473, 0.7499], ["Mg", "8f", 0.259, 0.2475, 0.4167], ["Nb", "2b", 0.5, 0, 0.5021], ["Ga", "2b", 0.5, 0, 0.0001]], "relaxed_in": "r²SCAN", "starting_structure": "a calculated one from the Alexandria database"}, "values": {"sites": {"Mg1": {"Vzz_1e21_V_per_m2": 0.26, "asymmetry": 0.46, "isotope": "25Mg", "quadrupole_coupling_size_MHz": 1.24, "highest_NQR_line_MHz": 0.358}, "Mg2": {"Vzz_1e21_V_per_m2": 0.43, "asymmetry": 0.14, "isotope": "25Mg", "quadrupole_coupling_size_MHz": 2.05, "highest_NQR_line_MHz": 0.613}, "Mg3": {"Vzz_1e21_V_per_m2": 0.19, "asymmetry": 0.55, "isotope": "25Mg", "quadrupole_coupling_size_MHz": 0.903, "highest_NQR_line_MHz": 0.257}, "Mg4": {"Vzz_1e21_V_per_m2": -0.71, "asymmetry": 0.07, "isotope": "25Mg", "quadrupole_coupling_size_MHz": 3.44, "highest_NQR_line_MHz": 1.03}, "Mg5": {"Vzz_1e21_V_per_m2": 0.23, "asymmetry": 0.0, "isotope": "25Mg", "quadrupole_coupling_size_MHz": 1.09, "highest_NQR_line_MHz": 0.327}, "Mg6": {"Vzz_1e21_V_per_m2": -1.66, "asymmetry": 0.2, "isotope": "25Mg", "quadrupole_coupling_size_MHz": 7.99, "highest_NQR_line_MHz": 2.38}, "Mg7": {"Vzz_1e21_V_per_m2": -0.8, "asymmetry": 0.15, "isotope": "25Mg", "quadrupole_coupling_size_MHz": 3.84, "highest_NQR_line_MHz": 1.15}, "Nb": {"Vzz_1e21_V_per_m2": 1.42, "asymmetry": 0.28, "isotope": "93Nb", "quadrupole_coupling_size_MHz": 11.0, "highest_NQR_line_MHz": 1.82}, "Ga": {"Vzz_1e21_V_per_m2": -7.49, "asymmetry": 0.06, "Vzz_axis": "along b (towards a neighbouring Nb)", "isotope": "69Ga", "quadrupole_coupling_size_MHz": 31.0, "highest_NQR_line_MHz": 15.5}}}, "ground_state": {"method": "r²SCAN", "program": "dft", "energy_above_hull_meV_per_atom": 100, "magnetic_order": "antiferromagnetic"}, "notes_on_the_results": {"notes": ["By Löwdin's projections, Ga's p orbital along the axis of Vzz holds 1.18 electrons, and the two across it 1.12 each on average. These counts move charge from anions to cations, so they compare only between sites with like neighbours, and to about 0.03 electron. In our tests an imbalance of under 0.2 electron followed the gradient poorly.", "At Mg1, Mg2, Mg3, Mg4, Mg5, Mg6, Mg7 and Nb, a coarser mesh of k-points may change the gradient by up to a quarter, or by 0.04 × 10²¹ V/m² where it is small.", "The gradients are those of the magnetic state, whose order, uneven filling of the orbitals or slight distortion can give a site a gradient or an asymmetry that the structure's symmetry forbids. Where it makes a site's atoms differ, the largest is given. Vzz runs from −1.66 to −1.58 at Mg6. An NQR line leaves out the hyperfine field of that order, which would split it.", "The remaining notes are on the crystal's structure and ground state.", "Learned potentials relaxed some other structures of this formula and put them higher, and DFT didn't calculate them, so one may still be lower."]}, "run_times": {"this_property": ["r²SCAN single point with electric field gradients, 2 runs (32 atoms, spin-polarised): 3.0 min (80 k-points) and 5.8 min (160 k-points) on 16 vCPUs (Intel Xeon).", "r²SCAN single point (32 atoms, 396 k-points, spin-polarised): 12 min on 16 vCPUs (Intel Xeon).", "Together these used 5.5 vCPU-hours."]}}